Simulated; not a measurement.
{"formula": "C12H12CdCl2N2O2", "space_group": "P-1", "property": "doping limits", "method": {"name": "r²SCAN+rVV10 supercells of the charged native defects, at one k-point, corrected for their size, and set against HSE06's band edges", "program": "VASP 6.6.1, with our DFT code for the band edges and the permittivity, and pydefect 0.10.1 for the correction", "known_error": "Where two crystals' limits differed by 0.75 eV or more, the one with the lower value had reached the higher measured carrier density in 26 of 26 p-type pairs, mostly against three oxides, and 36 of 47 n-type ones, and in wide gaps the limits can be too hopeful by 0.7 eV or more."}, "notes": ["A limit is the Fermi level at which the first of these native defects costs nothing, and says nothing of whether a dopant dissolves or is shallow. The growth may be as rich in Cl as the element is at 0 K, and isn't limited by the hot gas.", "The remaining notes are on the crystal's structure and ground state.", "The gap in r²SCAN+rVV10 is typically 20 to 30% too narrow, by our tests."], "caution": "Some of these results are doubtful; see the notes after them.", "structure": {"cell": {"a": 3.853, "b": 7.893, "c": 9.94, "alpha": 84.09, "beta": 82.65, "gamma": 83.68}, "sites": [["N", "2i", 0.0152, 0.2154, 0.8044], ["H", "2i", 0.0288, 0.6018, 0.0533], ["H", "2i", 0.0793, 0.9075, 0.6972], ["H", "2i", 0.1955, 0.5969, 0.766], ["H", "2i", 0.184, 0.41, 0.3173], ["H", "2i", 0.4068, 0.6062, 0.1332], ["H", "2i", 0.3437, 0.7023, 0.5309], ["Cd", "1a", 0, 0, 0], ["C", "2i", 0.0201, 0.5129, 0.7345], ["C", "2i", 0.1206, 0.6152, 0.1507], ["C", "2i", 0.1922, 0.2409, 0.6866], ["C", "2i", 0.2687, 0.9464, 0.6127], ["C", "2i", 0.3564, 0.1147, 0.5943], ["C", "2i", 0.4128, 0.8327, 0.519], ["O", "2i", 0.2223, 0.4048, 0.6365], ["Cl", "2i", 0.4186, 0.178, 0.1001]], "relaxed_in": "r²SCAN+rVV10", "starting_structure": "a measured one from the Crystallography Open Database"}, "values": {"host_band_gap_eV": 3.65, "p_type_limit_above_valence_band_eV": 1.93, "n_type_limit_below_conduction_band_eV": null, "growth_for_these_limits": "the one that needs the least gas", "are_only_lower_bounds": true}, "ground_state": {"method": "r²SCAN+rVV10", "program": "our DFT code", "energy_above_hull_meV_per_atom": 215, "magnetic_order": "none"}, "notes_on_the_results": {"notes": ["The limits are from vacancies of N, H, Cd, C, O and Cl; the vacancy of a whole C₁₂N₂H₁₂O₂ group; interstitial N, H, Cd, C, O and Cl; the antisites N on H, N on Cd, N on C, N on O, N on Cl, H on N, H on Cd, H on C, H on O, H on Cl, Cd on N, Cd on H, Cd on C, Cd on O, Cd on Cl, C on N, C on H, C on Cd, C on O, C on Cl, O on N, O on H, O on Cd, O on C, O on Cl, Cl on N, Cl on H, Cl on Cd, Cl on C and Cl on O. Of the sites of H and C, only three each were calculated. Net charges are in brackets, with any spin. The elements' usual charges are no guide here, so each is taken with its electrons paired at growing charges of both signs, up to one that is too great for it, and beyond 4 only as far as its ions' full charges lead. Unpaired electrons are tried where one of those states has a level for them. A listed state needn't be the defect's stable one anywhere in the gap, and at a high charge may include carriers that the host traps beside it. A defect that rebuilds its bonds in a way that wasn't calculated may cost less, which would make a limit too hopeful. No group was calculated as an interstitial. The supercell has 124 atoms, and its images lie 10.4 Å apart. There, at one mean-value k-point, away from Γ, VASP relaxed 648 defect structures with PBEsol, and then, with r²SCAN+rVV10, each defect's best at each charge that it held. A relaxation stops, often at its first step in the second functional, once it is predicted to gain under 4 meV more in the first or 8 meV in the second, and that gain is counted. One that runs out of steps may have up to 50 meV left. The size correction (after Kumagai and Oba) uses a static permittivity of 3.9 to 5.6 by axis.", "Aligned by the mean electrostatic potential, HSE06's valence-band top lies 0.42 eV below r²SCAN+rVV10's, and its conduction-band bottom 0.34 eV above r²SCAN+rVV10's, whose gap is 2.88 eV with the supercell's settings. The chemical potentials are bounded by the crystal's competing phases, calculated in our DFT code with r²SCAN+rVV10 at 0 K, and by H₂, N₂ and O₂ at 1000 K and 1 bar, with free energies from CODATA and the NIST-JANAF tables. Any lower form of its own formula is ignored. These energies put the crystal 215 meV per atom above its competing phases of other formulas, so it is taken as level with them, which narrows the chemical potentials' range or fixes them. No growth is in equilibrium with so unstable a crystal. Its own atoms' chemical potentials are on average 0.21 eV higher than those that are used, and one element's may be many times that, which could shift a limit either way.", "p-type limit: 1.93 eV, counted from the valence-band top into the gap. With the Fermi level there, interstitial H (+) costs nothing. This is with chemical potentials, counted from the elements at 0 K, of −0.81 eV for N, −0.32 eV for H, −0.30 eV for Cd, 0.00 eV for C, −2.56 eV for O and −2.14 eV for Cl, in equilibrium with elemental C, solid CH₄ from the Materials Project, solid H₂O from the Materials Project, solid Cd(NH₃)₂Cl₂ from the Materials Project, solid NH₄Cl from the Materials Project and solid Cd(OH)Cl from the Materials Project. By these energies the crystal can't form from H₂, N₂ and O₂ at 1000 K and 1 bar (−0.71 eV for H, −1.03 eV for N and −1.10 eV for O), so the growth that needs the least of those gases is taken, whether or not it is the best. For p-type doping it is usually the worst.", "In that growth, with the Fermi level at the valence-band top, the formation energies, in the order in which the donors would pin it, are −1.93 eV for interstitial H (+), −1.51 eV for the Cl vacancy (+), −1.14 eV for O on N (+), −2.05 eV for interstitial Cd (2+), −0.98 eV for N on C (+), −0.81 eV for H on O (+), −0.73 eV for the N vacancy (+), −1.25 eV for Cd on Cl (2+, spin 1/2), −1.56 eV for Cd on Cl (3+), −0.50 eV for Cd on H (+), −0.49 eV for Cd on Cl (+), −0.90 eV for H on N (2+), −0.28 eV for Cd on N (3+), −0.19 eV for Cd on H (2+, spin 1/2), 0.14 eV for H on N (+, spin 1/2), 0.29 eV for Cd on N (2+, spin 1/2), 0.24 eV for H on C (+), 0.82 eV for Cd on C (3+, spin 1/2), 0.29 eV for the H vacancy (+), 0.60 eV for Cd on O (2+), 0.40 eV for interstitial Cd (+, spin 1/2), 0.46 eV for Cd on N (+), 0.93 eV for C on H (2+, spin 1/2), 1.65 eV for Cd on H (3+), 1.90 eV for C on H (3+), 2.31 eV for C on Cl (3+), 1.78 eV for C on Cl (2+, spin 1/2), 1.88 eV for Cd on C (2+), 2.01 eV for Cl on N (2+), 2.04 eV for N on Cl (2+), 2.26 eV for O on C (2+), 1.15 eV for Cl on O (+), 2.81 eV for the C vacancy (2+), 1.53 eV for Cl on C (+), 3.14 eV for interstitial C (2+), 4.73 eV for Cl on C (3+), 1.68 eV for C on N (+, spin 1), 1.71 eV for Cd on O (+, spin 1/2), 3.53 eV for N on H (2+), 1.82 eV for O on H (+), 1.82 eV for C on H (+), 3.66 eV for Cl on H (2+), 5.73 eV for C on Cd (3+, spin 1/2), 1.99 eV for Cd on C (+, spin 1/2), 2.13 eV for N on Cl (+, spin 1/2), 6.46 eV for H on Cd (3+), 4.35 eV for Cl on C (2+, spin 1/2), 4.37 eV for C on Cd (2+), 2.26 eV for Cl on N (+, spin 1/2), 2.29 eV for the C vacancy (+, spin 1/2), 2.38 eV for interstitial N (+), 5.03 eV for H on Cd (2+, spin 1/2), 2.52 eV for O on C (+, spin 1/2), 2.56 eV for C on O (+, spin 1/2), 2.70 eV for interstitial Cl (+), 2.83 eV for Cl on H (+, spin 1/2), 2.91 eV for N on H (+, spin 1/2), 3.24 eV for interstitial C (+, spin 1/2), 3.80 eV for interstitial O (+, spin 1/2), 3.84 eV for C on Cl (+), 7.94 eV for Cl on Cd (2+, spin 1/2), 8.00 eV for N on Cd (2+, spin 1/2), 4.27 eV for O on Cl (+), 5.09 eV for C on Cd (+, spin 1/2), 7.22 eV for Cl on Cd (+) and 7.32 eV for N on Cd (+). Where a defect costs more at a greater charge, by these energies it never takes that charge with the Fermi level in the gap. For a lower form of the H vacancy (+), the Cd vacancy (2+), interstitial N (3+), a lower form of interstitial C (2+), interstitial C (4+), interstitial Cl (3+), a lower form of N on H (2+), N on Cd (3+), N on O (+), H on Cd (+), H on Cl (2+), a lower form of Cd on H (3+), a lower form of Cd on C (2+), a lower form of Cd on O (2+), C on N (2+), a lower form of C on Cl (+), a lower form of O on H (+), O on Cd (2+) and a lower form of Cl on C (3+) there is only a rough estimate from PBEsol, by which each would pin the Fermi level later. Interstitial H (+) has 1 N at 1.03 Å.", "n-type limit: not settled, since the atoms didn't settle around one form of N on C (−) and H on Cd (−), which might pin first. The structures that did settle put it at −0.08 eV or more, counted from the conduction-band bottom into the gap. Only with the Fermi level at that value would H on C (−) cost nothing. This is in the same growth.", "In that growth, with the Fermi level at the conduction-band bottom, the formation energies, in the order in which the acceptors would pin it, are 0.08 eV for H on C (−), 0.16 eV for N on O (−), 0.50 eV for interstitial C (−, spin 1/2), 0.59 eV for C on N (−), 1.20 eV for the Cd vacancy (2−), 0.64 eV for O on H (−), 1.33 eV for H on Cd (2−, spin 1/2), 1.57 eV for the C vacancy (2−), 0.87 eV for interstitial H (−), 1.79 eV for interstitial C (2−), 1.06 eV for H on N (−, spin 1/2), 2.26 eV for H on N (2−), 1.43 eV for the H vacancy (−), 3.04 eV for C on O (2−), 1.53 eV for O on Cl (−), 1.60 eV for the N vacancy (−), 1.63 eV for O on N (−), 1.64 eV for N on C (−), 1.74 eV for H on O (−), 3.63 eV for N on H (2−), 3.82 eV for interstitial O (2−), 1.96 eV for the C vacancy (−, spin 1/2), 2.01 eV for interstitial Cl (−), 2.23 eV for C on O (−, spin 1/2), 2.37 eV for interstitial N (−), 5.06 eV for Cl on Cd (2−, spin 1/2), 5.16 eV for N on Cl (2−), 2.59 eV for C on H (−), 5.27 eV for O on C (2−), 2.72 eV for N on H (−, spin 1/2), 5.47 eV for O on Cd (2−), 5.60 eV for Cd on C (2−), 2.85 eV for Cl on N (−, spin 1/2), 3.23 eV for Cd on H (−), 3.40 eV for Cl on C (−), 3.47 eV for interstitial O (−, spin 1/2), 3.62 eV for Cl on O (−), 3.64 eV for the Cd vacancy (−, spin 1/2), 3.95 eV for N on Cl (−, spin 1/2), 4.10 eV for Cd on N (−), 4.11 eV for O on C (−, spin 1/2), 4.45 eV for Cl on Cd (−), 5.02 eV for Cd on C (−, spin 1/2), 5.50 eV for C on Cl (−, spin 1) and 6.08 eV for N on Cd (−). Where a defect costs more at a greater charge, by these energies it never takes that charge with the Fermi level in the gap. For N on Cd (3−), C on Cd (2−), a lower form of O on Cd (2−), O on Cd (−), a lower form of O on C (2−), Cl on Cd (3−) and a lower form of Cl on C (−) there is only a rough estimate from PBEsol, by which each would pin the Fermi level later. H on C (−) has 1 H at 0.75 Å, where C had 2 H at 1.09 Å (of which 1 H is now 2.03 Å away), and lies 1.1 Å off the site, and one H atom has moved 1.1 Å off its site.", "HSE06 often falls short in a gap this wide. DD-RSH-CAM, a hybrid whose exact exchange follows the crystal's screening in r²SCAN, puts the band edges 5.0 eV apart, by our DFT code and without spin–orbit coupling. In oxides that is often 0.5 eV or more too wide. With its edges in place of HSE06's, the same defects would give a p-type limit of 2.61 eV. In our tests on four oxides and nitrides, published n-type limits lay within about 0.2 eV of DD-RSH-CAM's, and three p-type ones between the two hybrids'.", "The N vacancy (3+), the N vacancy (2+), the H vacancy (3+), the H vacancy (2+), the Cd vacancy (4+), the Cd vacancy (3+), the C vacancy (4+), the C vacancy (3+), the O vacancy (2+), the O vacancy (+), the Cl vacancy (3+), the Cl vacancy (2+), the C₁₂N₂H₁₂O₂ vacancy (2+), the C₁₂N₂H₁₂O₂ vacancy (+), interstitial H (3+), interstitial H (2+), interstitial Cd (4+), interstitial Cd (3+), interstitial O (2+), interstitial O (4+), interstitial O (3+), N on H (4+), N on H (3+), N on C (3+), N on C (2+), N on O (3+), N on O (2+), N on Cl (4+), H on N (4+), H on N (3+), H on C (3+), H on C (2+), H on O (3+), H on O (2+), H on Cl (4+), H on Cl (3+), Cd on N (5+), Cd on N (4+), Cd on C (4+), Cd on O (4+), Cd on O (3+), C on N (3+), C on Cd (4+), C on O (2+), C on Cl (5+), O on N (3+), O on N (2+), O on H (3+), O on H (2+), O on Cd (4+), O on C (4+), O on C (3+), O on Cl (3+), O on Cl (2+), Cl on N (4+), Cl on N (3+), Cl on H (4+), Cl on H (3+), Cl on Cd (3+), Cl on O (3+) and Cl on O (2+) are left out, since each doesn't hold that charge here, and takes electrons from the valence band or from distant atoms. The N vacancy (3−), the N vacancy (2−), the H vacancy (3−), the H vacancy (2−), the Cd vacancy (4−), the Cd vacancy (3−), the C vacancy (4−), the C vacancy (3−), the O vacancy (2−), the O vacancy (−), the Cl vacancy (−), the C₁₂N₂H₁₂O₂ vacancy (2−), the C₁₂N₂H₁₂O₂ vacancy (−), interstitial N (3−), interstitial N (2−), interstitial H (3−), interstitial H (2−), interstitial Cd (2−), interstitial Cd (−), interstitial C (4−), interstitial C (3−), interstitial O (4−), interstitial O (3−), interstitial Cl (3−), interstitial Cl (2−), N on H (4−), N on H (3−), N on Cd (5−), N on Cd (4−), N on C (3−), N on C (2−), N on O (3−), N on O (2−), N on Cl (4−), N on Cl (3−), H on N (4−), H on N (3−), H on Cd (3−), H on C (3−), H on C (2−), H on O (3−), H on O (2−), H on Cl (2−), H on Cl (−), Cd on N (3−), Cd on N (2−), Cd on H (3−), Cd on H (2−), Cd on C (4−), Cd on C (3−), Cd on O (2−), Cd on O (−), Cd on Cl (−), C on N (3−), C on N (2−), C on H (3−), C on H (2−), C on Cd (4−), C on Cd (3−), C on O (4−), C on O (3−), C on Cl (3−), C on Cl (2−), O on N (3−), O on N (2−), O on H (3−), O on H (2−), O on Cd (4−), O on Cd (3−), O on C (4−), O on C (3−), O on Cl (3−), O on Cl (2−), Cl on N (2−), Cl on H (2−), Cl on H (−), Cl on C (3−), Cl on C (2−), Cl on O (3−) and Cl on O (2−) are left out, since each doesn't hold that charge here, and gives electrons to the conduction band or to distant atoms. N on Cl (3+) is left out, since it gave no energy, so a limit may in truth lie deeper in the gap. Whether a defect holds a charge was tested only in PBEsol or r²SCAN, so a state that is left out might be held with the Fermi level between r²SCAN's band edge and HSE06's. One of the runs for each of interstitial C (2+), interstitial Cl (3+) and O on Cd (4+) gave no usable energy, so a cheaper form may have been missed. A hole or an electron in a wide orbital that is made of a band's own states is taken to move with that band's edge from r²SCAN to HSE06. The formation energies above include that change, which is 0.34 eV for interstitial Cd (+, spin 1/2), 0.42 eV for interstitial O (+, spin 1/2), 0.42 eV for N on Cd (2+, spin 1/2), 0.84 eV for H on Cd (3+), 0.42 eV for H on Cd (2+, spin 1/2), 0.84 eV for Cd on H (3+), 0.42 eV for C on Cd (3+, spin 1/2), 0.84 eV for O on Cl (+), 0.84 eV for Cl on H (2+), 0.42 eV for Cl on H (+, spin 1/2), 0.42 eV for Cl on Cd (2+, spin 1/2), 0.69 eV for the N vacancy (−), 0.42 eV for the Cd vacancy (−, spin 1/2), 0.69 eV for interstitial C (2−), 0.69 eV for N on C (−), 0.69 eV for H on N (2−), 0.34 eV for H on Cd (2−, spin 1/2), 0.69 eV for H on O (−), 0.69 eV for Cd on N (−), 0.69 eV for Cd on H (−), 0.69 eV for O on N (−), 0.69 eV for O on C (2−), 0.34 eV for Cl on N (−, spin 1/2), 0.34 eV for Cl on Cd (2−, spin 1/2) and 0.69 eV for Cl on O (−)."]}, "run_times": {"this_property": ["Our DFT code, r²SCAN single point, 2 runs (31 atoms): 6 s (36 k-points) and 13 s (144 k-points) on 16 vCPUs (AMD EPYC).", "Our DFT code, r²SCAN single point with band energies, 3 runs (31 atoms, 36 k-points): from 7 s (bands at 15 k-points) to 15 s (bands at 129 k-points) on 16 vCPUs (AMD EPYC), summing to 31 s.", "Our DFT code, HSE06 single point with band energies (31 atoms, 36 k-points, bands at 2 k-points): 2.0 min on 16 vCPUs (AMD EPYC).", "Our DFT code, r²SCAN single point with band energies (31 atoms, 64 k-points, bands at 4 k-points): 9 s on 16 vCPUs (AMD EPYC).", "Our DFT code, r²SCAN DFPT Γ-point phonons, permittivity and Born charges with their ground state (31 atoms, 36 k-points, further k-points of its own for the field's response): 54 s on 16 vCPUs (AMD EPYC).", "pydefect, finite-size charge corrections, 762 runs: 2 to 5 s each on 4 vCPUs, summing to 32 min.", "Our DFT code, r²SCAN DFPT permittivity and Born charges with their ground state (31 atoms, 36 k-points, further k-points of its own for the field's response): 38 s on 16 vCPUs (Intel Xeon).", "Our DFT code, RPA@r²SCAN dielectric matrix at one q-point with its ground state (31 atoms, 2 k-points, 1,238 empty bands, 150 eV screening cutoff): 28 s on 16 vCPUs (Intel Xeon).", "Our DFT code, DD-RSH-CAM single point (31 atoms, 36 k-points): 3.5 min on 16 vCPUs (Intel Xeon).", "Our DFT code, DD-RSH-CAM's screened stand-in single point with band energies (31 atoms, 36 k-points, bands at 2 k-points): 3.4 min on 16 vCPUs (Intel Xeon).", "Its runs, timed or not, include those on the perfect crystal, and any on an element, but not those behind its hull of competing phases."]}}